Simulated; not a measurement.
{"fragment": "Ta(CO)2", "formula": "TaC2O2", "face": "Al₃Ta(110)", "about": "Part of a network of reactions for the thermal atomic layer deposition of Al3Ta on itself. The slab was cut from the crystal at rev-vdW-DF2's lattice (a = 3.846, c = 8.550 Å), and is 8.1 Å thick, with its lowest 57% of atoms held and Al outermost. In rev-vdW-DF2 it had the lowest surface energy of 23 endings of 9 low-index faces that aren't polar, each in its smallest cell, at chemical potentials midway between those of the film's equilibria with its two neighbouring solids. In rev-vdW-DF2's tests of this slab with Cl, CO and an adatom, a finer k-mesh than the energies' moved an energy of adsorption by up to 0.01 eV (0.7%), a wider cell (where the site was the same) by 0.01 eV (0.6%), and more held layers by 0.04 eV (2.3%), where the percentages are of those energies' mean size.", "method": "Plane-wave PAW DFT. rev-vdW-DF2 made the structures and vibrations, from starts that learned potentials proposed, and r²SCAN+rVV10, optB88-vdW and RPBE are single points on those structures. optB88-vdW is close kin to rev-vdW-DF2, so their agreement shows little, and RPBE has no dispersion, so it binds large fragments too weakly. A star marks what is adsorbed. Each fragment is alone in its cell on a clean face, where a film that grows is crowded and rough. Energies are electronic, with no zero-point energy unless they say so. The slab is Al66Ta18, with its lowest 48 atoms held, in a cell of 1.40 nm² by 25 Å, with a dipole correction. Its k-mesh is 2×2 shifted for structures and 3×3 for energies, which are extrapolated from a Gaussian smearing of 0.2 eV. Each energy had a search for lower electronic states. rev-vdW-DF2's also tested for a magnet, and the other methods have spin only where it found one. Free molecules and solids were relaxed in rev-vdW-DF2 too, in cells and meshes of their own, and each method has one cutoff for them and the slab. Atoms count as bonded within 1.22 times the sum of their covalent radii plus 0.1 Å, and hollows of different stacking aren't told apart. Wavenumbers are with the slab held still, so by the reduced mass the stretch of a bond to one of its atoms is too low, by up to about half where that atom is much the lighter.", "search": "The learned potential PET-MAD relaxed 112 starts, which were made by docking it at random sites. It then tried 96 changes to the lowest. Another learned potential relaxed 144 more starts. DFT relaxed 5 of the proposed structures.", "known_errors": ["Against 9 binding energies of H, O and small molecules on Ru, Rh and Ir, derived from measurements, the mean absolute error was 0.33 eV (29% of the mean size) in rev-vdW-DF2, 0.49 (43%) in r²SCAN+rVV10, 0.33 (29%) in optB88-vdW and 0.29 (25%) in RPBE. In rev-vdW-DF2, all of them were too strong. RPBE's error is mostly that of NH₃ and two alkanes, which it binds too weakly or not at all. In rev-vdW-DF2, 7 differences between them of over 0.2 eV (0.61 on average) were 25% off, and 100% had the right sign. So rev-vdW-DF2 missed our pass mark (0.2 eV and 25%, with differences under 50% off and 85% right in sign). Trends between faces are barely tested. No measured case had a halogen, a precursor or a large ligand, or was on Mo or a compound.", "In all 26 whole reactions that were checked against tabulated enthalpies (of metal halides, carbonyls and RuO₄), all four methods put the way from the gaseous precursor to the film too far uphill, by a mean 1.6 to 1.9 eV a molecule (47% to 57% of the mean size). Their spread doesn't show this error, and how it's shared among the steps is unknown.", "A random 75 early fragments were searched again, about three times as hard and from another seed. In rev-vdW-DF2 that found a state over 0.1 eV lower (3% of a mean formation energy) in 6 of them, by at most 0.8 eV. The larger ones among them had had about 50 to 65 starts on PET-MAD, where later ones have 112."], "first_starts_that_became_something_else_on_PET-MAD": {"TaC(CO)* + O*": 11, "Ta(CCO)* + O*": 1, "TaOC2* + O*": 1}, "formation_energy_eV": {"reaction": "Ta(solid) + 2 CH4(g) + 2 H2O(g) → Ta(CO)2* + 6 H2(g)", "rev-vdW-DF2": 3.6, "r²SCAN+rVV10": 4.23, "optB88-vdW": 3.33, "RPBE": 4.04, "range": "0.90 eV, 24% of their mean size (0.90 eV without RPBE)", "signs": "agree"}, "in_rev-vdW-DF2": {"bonded": "Ta to 4 Al and 1 Ta", "bonds_to_the_slab_Å": {"Ta1–Ta(s)": [2.61], "Ta1–Al(s)": [2.76, 2.76, 2.76, 2.76]}, "own_bonds_Å": {"Ta1–C2": 2.1, "C2–O3": 1.17, "Ta1–C4": 2.1, "C4–O5": 1.17}, "bader_charge_e": -0.54, "bader_charges_e": {"Ta1": 0.47, "C2": 0.61, "O3": -1.12, "C4": 0.61, "O5": -1.12}, "work_function_eV": {"clean": 4.01, "with_it": 4.7}, "d_band_centre_of_the_bonded_atoms_when_clean_eV": 0.47, "largest_move_of_a_slab_atom_Å": 0.21, "wavenumbers_cm-1": "30 52 57 63 81 125 141 360 371 372 393 402 420 1865 1899", "poses_and_their_eV_above_it_on_the_structures_mesh": [["Ta to 5 Al and 1 Ta; C to 1 Al; O to 1 Al", -0.03], ["Ta to 4 Al and 1 Ta", 0.0], ["Ta to 5 Al and 1 Ta; C to 1 Al (×2); O to 1 Al (×2)", 0.13]], "structure_Å": "Ta1 0.00 0.00 1.20; C2 -1.72 0.00 2.39; O3 -2.67 -0.01 3.08; C4 1.73 0.01 2.39; O5 2.67 0.02 3.08; Ta(s) 0.00 0.00 -1.41; Al(s) -1.36 2.19 0.20; Al(s) 1.36 -2.19 0.20; Al(s) 1.36 2.19 0.19; Al(s) -1.36 -2.19 0.19"}, "run_times": ["a search for a fragment's poses with the learned potential PET-MAD (89 atoms): 875 s on 16 vCPUs (Intel Xeon).", "relaxations with a learned potential, and not DFT (89 atoms): 24 s on one shared H100.", "rev-vdW-DF2 relaxation of a slab, 6 runs (84 to 89 atoms): 35 to 691 s each on 16 vCPUs (AMD EPYC, Intel Xeon).", "rev-vdW-DF2 single point on a slab, with a search for lower electronic states, 4 runs (84 to 89 atoms): 18 to 309 s each on 16 vCPUs (AMD EPYC, Intel Xeon).", "r²SCAN+rVV10 single point on a slab, with a search for lower electronic states, 2 runs (84 to 89 atoms): 126 to 152 s each on 16 vCPUs (AMD EPYC).", "optB88-vdW single point on a slab, with a search for lower electronic states, 2 runs (84 to 89 atoms): 29 to 68 s each on 16 vCPUs (AMD EPYC).", "RPBE single point on a slab, with a search for lower electronic states, 2 runs (84 to 89 atoms): 28 to 59 s each on 16 vCPUs (AMD EPYC, Intel Xeon).", "rev-vdW-DF2 force constants of an adsorbate by finite differences in the DFT code (89 atoms): 435 s on 16 vCPUs (AMD EPYC)."]}